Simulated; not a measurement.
{"formula": "TiCuZnGa", "space_group": "Pmmm", "property": "relaxed structure and formation energy", "method": {"name": "r²SCAN", "program": "dft", "known_error": "On alloys and other crystals with few anions or none in our tests, it missed measured formation enthalpies by 0.05 eV per atom and volumes by 1.5% on average. Its competing phases and elements may have used any of our builds. Put on one zero, their energies agreed within 0.13 meV per atom in nine of ten, but about one magnetic run in fifty ended in another state."}, "notes": ["A learned potential took the relaxation's first steps, and DFT finished it. No distortion of lower symmetry was looked for, except any that an order of spins or orbitals brings, so the crystal may be unstable against one.", "The hull is built from a list of measured and predicted phases of these elements, in the same method. Most of those were relaxed by a learned potential and then loosely by DFT, which in a few left the potential's cell as it was.", "In our tests the cohesive energies of 22 transition metals missed by 0.4 eV per atom on average, and a compound carries its elements' errors in proportion.", "The states at the Fermi level are averaged over about 0.1 eV.", "Our list of phases has no other structure of this formula, so none was compared."], "caution": "Some of these results are doubtful; see the notes after them.", "values": {"formation_energy_eV_per_atom": -0.278, "energy_above_hull_meV_per_atom": 56, "cohesive_energy_eV_per_atom": 3.5, "band_gap_eV": 0.0, "states_at_fermi_level_per_eV_per_atom": 0.57, "unenhanced_sommerfeld_coefficient_mJ_per_K2_per_mol_of_atoms": 1.34, "density_g_per_cm3": 7.23, "volume_Å3_per_atom": 14.15, "magnetic_order": "antiferromagnetic", "kind_of_order_is_decided_in_this_method": false, "net_moment_μB_per_formula_unit": 0.0, "dimensions_of_bonding": 3, "is_polar": false, "nearest_neighbours_Å": {"Cu–Zn": 2.68, "Ti–Ga": 2.68}, "neighbours": {"Ti": "4 Ga at 2.68 Å, 4 Zn at 2.73 Å and 4 Cu at 2.74 Å [cuboctahedron]", "Cu": "4 Zn at 2.68 Å, 4 Ga at 2.73 Å and 4 Ti at 2.74 Å [cuboctahedron]", "Zn": "4 Cu at 2.68 Å, 4 Ti at 2.73 Å and 4 Ga at 2.74 Å [cuboctahedron]", "Ga": "4 Ti at 2.68 Å, 4 Cu at 2.73 Å and 4 Zn at 2.74 Å [cuboctahedron]"}, "shortest_distances_of_other_pairs_Å": {"Ti–Ti": 3.78, "Cu–Cu": 3.78, "Zn–Zn": 3.78, "Ga–Ga": 3.78}, "lowest_mixture_of_other_formulas": [{"formula": "TiCuGa", "space_group": "P6_3/mmc", "share_of_atoms": 0.429, "formation_energy_eV_per_atom": -0.379, "structure_is_by_analogy": true}, {"formula": "TiZn2Ga", "space_group": "P4/mmm", "share_of_atoms": 0.429, "formation_energy_eV_per_atom": -0.374, "structure_is_by_analogy": true}, {"formula": "Cu3Zn", "space_group": "Pm-3m", "share_of_atoms": 0.143, "formation_energy_eV_per_atom": -0.076, "structure_is_by_analogy": true}], "energy_above_that_mixture_meV_per_atom": 56}, "structure": {"cell": {"a": 3.784, "b": 3.79, "c": 3.946}, "sites": [["Ti", "1a", 0, 0, 0], ["Cu", "1g", 0, 0.5, 0.5], ["Zn", "1d", 0.5, 0, 0.5], ["Ga", "1f", 0.5, 0.5, 0]], "relaxed_in": "r²SCAN", "before_relaxation": {"source": "a calculated one from the Alexandria database", "space_group": "Pmmm", "cell": {"a": 3.718, "b": 3.894, "c": 4.04}, "sites": [["Ti", "1a", 0, 0, 0], ["Cu", "1g", 0, 0.5, 0.5], ["Zn", "1d", 0.5, 0, 0.5], ["Ga", "1f", 0.5, 0.5, 0]]}}, "notes_on_the_results": {"notes": ["The formation energy is relative to ω-Ti (lower in r²SCAN than its usual form), fcc Cu, hcp Zn and α-Ga.", "The magnetic order is undecided, since the lowest states are too close to rank with confidence. Only some starts reach its moments, and DFT often gives such a metal moments that the real one lacks, so this one's may not be real."]}, "run_times": {"relaxation_and_ground_state": ["The learned potential PET-MAD, first guess at the structure, which DFT may not use (4 atoms): 16 s on 4 vCPUs (AMD EPYC).", "r²SCAN single point, 19 runs: from 5 s (4 atoms, 686 k-points, light settings) to 21 s (8 atoms, 294 k-points, spin-polarised, light settings) on 4 vCPUs (AMD EPYC), summing to 3.3 min.", "r²SCAN single point (8 atoms, 2,025 k-points, spin-polarised): 24 s on 16 vCPUs (AMD EPYC).", "r²SCAN relaxation, 2 runs (4 atoms, 640 k-points): 12 s (2 steps) and 13 s (5 steps) on 4 vCPUs (AMD EPYC).", "r²SCAN relaxation, 2 runs (4 atoms): 17 s (3,718 k-points, 7 steps) and 18 s (4,050 k-points, 6 steps) on 16 vCPUs (AMD EPYC).", "r²SCAN single point with band energies (8 atoms, 2,025 k-points, bands at 280 k-points, spin-polarised): 31 s on 16 vCPUs (AMD EPYC).", "Together these used 40 vCPU-minutes."]}}